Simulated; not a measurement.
{"formula": "Pb5Zr4TiO15", "space_group": "Cm", "property": "point defect", "of": {"defect": "Tl on Pb's site", "site": ["Pb", "2a", -0.0019, 0, 0.7963]}, "method": {"name": "DD-RSH-CAM supercell at one k-point, with the atoms held where r²SCAN left them after a search in PBEsol, and corrected for its size", "program": "VASP 6.6.1, with our DFT code for the band gap and the permittivities, and pydefect 0.10.1 for the correction", "known_error": "Four deep acceptors' levels were 0.4 to 1.2 eV deeper than measured."}, "notes": ["Charges from +1 to −1 were calculated, in a supercell of 125 atoms whose images lie 9.3 Å apart. There, at one mean-value k-point, away from Γ, VASP relaxed eleven defect structures with PBEsol, and then, with r²SCAN, the best at each charge that the defect held. A relaxation stops, often at its first step in the second functional, once it is predicted to gain under 4 meV more in the first or 8 meV in the second, and that gain is counted. One that runs out of steps may have up to 50 meV left. The size correction (after Kumagai and Oba) uses a static permittivity of 22 to 62 by axis. Of three sites it is on the one that is lowest at a charge of −1, by 0.04 and 0.29 eV in PBEsol. Its other charges were started only there, and on another site its levels may differ. Of the five sites that Pb has, only three were calculated.", "The exact exchange is cut off at 7.5 Å, the radius of a sphere of the supercell's volume, but the nearest images lie only 9.3 Å apart. A bond's or an ion's electrons spread over an Å or two, so they partly exchange with their own copies, which lowers the valence band, and can put a level in DD-RSH-CAM too high in the gap by perhaps 0.2 eV.", "The remaining notes are on the crystal's structure and ground state.", "In a wide-gap oxide of Ti, V, Nb, Ta, Mo or W, the gap in r²SCAN is typically 0 to 15% below the measured edge of absorption, by our tests.", "With spin–orbit coupling a gap in r²SCAN is usually too narrow, so it needn't be nearer the real one than the gap without."], "caution": "Some of these results are doubtful; see the notes after them.", "values": {"stable_charges": null, "transition_levels": null}, "structure": {"cell": {"a": 5.959, "b": 5.865, "c": 20.567, "beta": 90.74}, "sites": [["Pb", "2a", 0, 0, 0], ["Pb", "2a", 0.0004, 0, 0.204], ["Pb", "2a", -0.0019, 0, 0.7963], ["Pb", "2a", -0.0017, 0, 0.408], ["Pb", "2a", 0.9945, 0, 0.5936], ["Zr", "2a", 0.4425, 0, 0.704], ["Zr", "2a", 0.4457, 0, 0.315], ["Zr", "2a", 0.4443, 0, 0.9077], ["Zr", "2a", 0.4455, 0, 0.1115], ["Ti", "2a", 0.468, 0, 0.5099], ["O", "2a", 0.3956, 0, 0.6049], ["O", "2a", 0.4003, 0, 0.0126], ["O", "2a", 0.4, 0, 0.421], ["O", "2a", 0.3993, 0, 0.8088], ["O", "2a", 0.402, 0, 0.2165], ["O", "4b", 0.1554, 0.2525, 0.5147], ["O", "4b", 0.1613, 0.2368, 0.7122], ["O", "4b", 0.1637, 0.2364, 0.1196], ["O", "4b", 0.1655, 0.2375, 0.3231], ["O", "4b", 0.1624, 0.2363, 0.9157]], "relaxed_in": "r²SCAN", "starting_structure": "a calculated one from the Materials Project"}, "ground_state": {"method": "r²SCAN", "program": "our DFT code", "energy_above_hull_meV_per_atom": 34, "magnetic_order": "none"}, "notes_on_the_results": {"notes": ["VASP then ran DD-RSH-CAM on four of the defect's structures and on the perfect cell, with the atoms held. Those are the states that were stable in r²SCAN or might become so, and the hybrid hasn't tested any other charge. The valence-band top is the perfect cell's highest level, moved by r²SCAN's step from its k-point to the true top, and the gap of 4.5 eV is DD-RSH-CAM's by our DFT code. These values leave out spin–orbit coupling, which narrows the ground state's gap by 0.20 eV. DD-RSH-CAM's share of exact exchange falls from 100% at short range to 18% at long range, which is the inverse of the crystal's electronic permittivity, and is half way between at 0.4 Å. Where a band edge is made of d levels whose shell isn't full, DD-RSH-CAM's gap can be far too wide: by 1 to 3 eV in the monoxides from MnO to NiO (Liu et al., 2020, J. Phys.: Condens. Matter 32, 015502). In our tests it is 0.7 eV too wide in TiO₂, whose shell is empty, and in LiCoO₂, whose cobalt has no moment, it is 6.5 eV where HSE06 gives 4.2.", "Its levels in DD-RSH-CAM aren't settled, since the exact exchange reaches too far for a supercell of this shape.", "Counting from the valence-band top, the study from r²SCAN's energies, in HSE06's gap of 4.0 eV, has (+1/−1) at 0.74 eV. That puts (+1/−1) 3.25 eV below HSE06's conduction-band bottom.", "These further numbers aren't settled. By DD-RSH-CAM's own states, at +1, 0 and −1, the metastable (0/−1) lies 0.92 eV above the valence-band top, and (+1/−1) lies 1.10 eV above the valence-band top."]}, "run_times": {"this_property": ["Our DFT code, r²SCAN DFPT permittivity and Born charges with their ground state (25 atoms, 32 k-points, further k-points of its own for the field's response): 36 s on 16 vCPUs (AMD EPYC).", "Our DFT code, RPA@r²SCAN dielectric matrix at one q-point with its ground state (25 atoms, 4 k-points, 1,499 empty bands, 150 eV screening cutoff): 82 s on 16 vCPUs (AMD EPYC).", "Our DFT code, DD-RSH-CAM single point (25 atoms, 25 k-points): 2.9 min on 16 vCPUs (Intel Xeon).", "Our DFT code, DD-RSH-CAM's screened stand-in single point with band energies (25 atoms, 25 k-points, bands at 4 k-points): 3.8 min on 16 vCPUs (Intel Xeon).", "Our DFT code, r²SCAN single point (25 atoms, 32 k-points): 38 s on 4 vCPUs (Intel Xeon Platinum 8259CL).", "Our DFT code, HSE06 single point with band energies (25 atoms, 25 k-points, bands at 4 k-points): 3.2 min on 16 vCPUs (AMD EPYC).", "Our DFT code, r²SCAN single point with band energies (25 atoms, 50 k-points, bands at 4 k-points): 32 s on 4 vCPUs (Intel Xeon 6975P-C).", "Our DFT code, r²SCAN DFPT Γ-point phonons, permittivity and Born charges with their ground state (25 atoms, 32 k-points, further k-points of its own for the field's response): 6.8 min on 4 vCPUs (Intel Xeon 6975P-C).", "pydefect, finite-size charge corrections, 19 runs: 3 to 10 s each on 4 vCPUs, summing to 80 s.", "Its runs, timed or not, include those on the perfect crystal, and the semilocal search for the defect's structures."]}}